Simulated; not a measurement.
{"formula": "AgInO2", "space_group": "R-3m", "property": "point defect", "of": {"defect": "interstitial In"}, "method": {"name": "HSE06 supercell at one k-point, with the atoms held where r²SCAN left them after a search in PBEsol, and corrected for its size", "program": "VASP 6.6.1, with our DFT code for the band gap and the permittivities, and pydefect 0.10.1 for the correction", "known_error": "This sort of defect wasn't checked systematically, but donors' levels deeper than 0.1 eV were 0.3 eV from measured ones on average, and anion vacancies' 0.5 eV."}, "notes": ["Each charge's spin was chosen in PBEsol, at a k-point that splits degenerate levels, so a higher one may be the true one. Only a few of its possible places were calculated, so a lower one may have been missed. Only the nearest neighbours are listed, so longer bonds may be left out.", "A shallow level's depth isn't the hybrid's own, since the model takes its mass and permittivity from the study in r²SCAN.", "The remaining notes are on the crystal's structure and ground state.", "r²SCAN puts Cu's and Ag's filled d levels too high, so such a compound's gap is typically 0.8 to 1.5 eV too narrow, and can close."], "caution": "Some of these results are doubtful; see the notes after them.", "values": {"host_band_gap_eV": 1.62, "stable_charges": [2, 1, 0], "further_charges_may_be_stable": true, "transition_levels": [{"charges": "+2/+1", "above_valence_band_eV": 0.42, "below_conduction_band_eV": 1.2}, {"charges": "+1/0", "above_valence_band_eV": 1.56, "below_conduction_band_eV": 0.06, "kind": "shallow donor"}]}, "structure": {"cell": {"a": 3.284, "c": 18.951}, "sites": [["Ag", "3a", 0, 0, 0], ["In", "3b", 0, 0, 0.5], ["O", "6c", 0, 0, 0.11]], "relaxed_in": "r²SCAN", "starting_structure": "a measured one from the Crystallography Open Database"}, "ground_state": {"method": "r²SCAN", "program": "our DFT code", "energy_above_hull_meV_per_atom": 0, "magnetic_order": "none"}, "notes_on_the_results": {"notes": ["Charges from +3 to +1 were calculated, in a supercell of 64 atoms whose images lie 9.9 Å apart. There, at one k-point, VASP relaxed five defect structures with PBEsol, and then, with r²SCAN, the best at each charge that the defect held. A relaxation stops, often at its first step in the second functional, once it is predicted to gain under 4 meV more in the first or 8 meV in the second, and that gain is counted. One that runs out of steps may have up to 50 meV left. The size correction (after Kumagai and Oba) uses a static permittivity of 7.4 to 9.0 by axis.", "VASP then ran HSE06 on three of the defect's structures and on the perfect cell, with the atoms held. Those are the states that were stable in r²SCAN or might become so, and the hybrid hasn't tested any other charge. The valence-band top is the perfect cell's highest level, moved by r²SCAN's step from its k-point to the true top, and the gap of 1.6 eV is HSE06's by our DFT code.", "As the Fermi level rises through the gap, the defect's charge goes from +2 to +1, then 0. (+2/+1) lies 0.42 eV above the valence-band top and 1.20 eV below the conduction-band bottom. (+1/0) is shallow: no supercell had that charge, and a hydrogen-like model with a calculated band mass of 0.32 free-electron masses binds it by roughly 0.062 eV. No negative state was found to be stable in the gap.", "Counting from the valence-band top, the study from r²SCAN's energies, in the same gap, has (+2/+1) at 0.50 eV; (+1/0) shallow, about 0.062 eV from its own band's edge by a hydrogen-like model.", "At a charge of +2, with one unpaired electron, it has 3 O at 2.29 Å and 3 Ag at 2.67 Å. At a charge of +1, it has 3 O at 2.36 to 2.40 Å and 3 Ag at 2.71 Å, and 3 Ag atoms have moved 0.7 to 0.8 Å away from it.", "No run was made at a charge of 0, so a deeper state there isn't ruled out. No run was made at a negative charge, since the search stops where PBEsol shows no level of the defect's own for more electrons, so such a state isn't ruled out. No search was made for a distortion that traps its electron on the host's atoms, and one so light is taken to stay free."]}, "run_times": {"this_property": ["Our DFT code, r²SCAN single point (4 atoms, 196 k-points): 3 s on 4 vCPUs (AMD EPYC).", "Our DFT code, HSE06 single point with band energies (4 atoms, 256 k-points, bands at 3 k-points): 82 s on 16 vCPUs (Intel Xeon).", "Our DFT code, r²SCAN single point with band energies (4 atoms, 432 k-points, bands at 4 k-points): 4 s on 4 vCPUs (Intel Xeon).", "Our DFT code, r²SCAN DFPT Γ-point phonons, permittivity and Born charges with their ground state (4 atoms, 256 k-points, 256-point k-mesh for the field's response in a reduced basis): 5.4 min on 4 vCPUs (Intel Xeon).", "pydefect, finite-size charge corrections, 11 runs: 2 to 3 s each on 4 vCPUs (AMD EPYC), summing to 27 s.", "Its runs, timed or not, include those on the perfect crystal, and the semilocal search for the defect's structures."]}}